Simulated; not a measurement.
{"formula": "SiAs", "space_group": "C2/m", "property": "Seebeck coefficient against doping and temperature", "of": {"carriers": "holes"}, "method": {"name": "Boltzmann equation at a constant relaxation time, on r²SCAN's bands with spin–orbit coupling and without rVV10", "program": "The DFT code and BoltzTraP2 26.3.1", "known_error": "In our only tests with gaps over 1 eV in r²SCAN, on three oxides and TiCoSb, whose gaps reach 2.2 eV, it fell short of all 14 measured coefficients, typically by a third. Our checks add no k-points between the lines that a note describes, so a value can occasionally be off by several times what they show, above all where many bands cross near an edge, as in a supercell."}, "notes": ["Each mass is that of one parabolic band with as many holes and the same conductivity or Seebeck coefficient.", "While one sign of carrier conducts, the coefficient depends on how the relaxation time changes with energy, and not on its length. The second set of values has scattering in proportion to the density of states, which in doped crystals missed measurements by more, nearly always falling short, and sometimes had the wrong sign.", "The highest power factor is sought among the dopings of 10¹⁷ to 10²¹ per cm³ that give the coefficient the carriers' own sign, and leave the Fermi level within 0.5 eV of the gap.", "Doping only moves the Fermi level in the static crystal's bands, which is crude at 10²¹ per cm³. Phonon drag and polarons are left out, and whether the crystal can be so doped or so heated isn't calculated.", "The remaining notes are on the crystal's structure and ground state.", "The gap in r²SCAN+rVV10 is typically 20 to 30% too narrow, by our tests."], "caution": "Some of these results are doubtful; see the notes after them.", "values": {"net_doping_per_cm3": [1e+18, 1e+19, 1e+20, 1e+21], "seebeck_coefficient_microvolt_per_K": {"300 K": [552, 353, 154, 16], "600 K": [601, 403, 202, 37], "900 K": [611, 432, 232, 59]}, "seebeck_coefficient_with_scattering_by_density_of_states_microvolt_per_K": {"300 K": [558, 361, 166, 2], "600 K": [608, 410, 208, 8], "900 K": [617, 432, 230, 20]}, "seebeck_coefficient_by_axis_microvolt_per_K": {"best conducting": {"300 K": [554, 355, 152, 13], "600 K": [598, 399, 198, 33], "900 K": [618, 426, 226, 53]}, "second": {"300 K": [548, 350, 160, 20], "600 K": [612, 413, 215, 44], "900 K": [616, 446, 248, 67]}, "third": {"300 K": [529, 330, 134, 8], "600 K": [579, 381, 181, 38], "900 K": [312, 410, 215, 132]}}, "conductivity_over_relaxation_time_1e18_per_ohm_m_s": {"300 K": [0.041, 0.41, 4.1, 36], "600 K": [0.041, 0.41, 4.1, 35], "900 K": [0.041, 0.4, 4.0, 35]}, "conductivity_over_relaxation_time_by_axis_1e18_per_ohm_m_s": {"best conducting": {"300 K": [0.088, 0.89, 9.0, 67], "600 K": [0.088, 0.88, 8.7, 67], "900 K": [0.086, 0.85, 8.4, 66]}, "second": {"300 K": [0.032, 0.32, 3.1, 39], "600 K": [0.033, 0.33, 3.4, 38], "900 K": [0.035, 0.35, 3.5, 37]}, "third": {"300 K": [0.0029, 0.029, 0.26, 1.2], "600 K": [0.0025, 0.024, 0.23, 1.3], "900 K": [0.0027, 0.022, 0.21, 1.5]}}, "undoped_seebeck_coefficient_microvolt_per_K": {"600 K": -278, "900 K": -194}, "undoped_seebeck_coefficient_with_scattering_by_density_of_states_microvolt_per_K": {"600 K": -322, "900 K": 16}, "undoped_seebeck_coefficient_by_axis_microvolt_per_K": {"best conducting": {"600 K": 225, "900 K": 191}, "second": {"600 K": -462, "900 K": -361}, "third": {"600 K": -924, "900 K": -720}}, "undoped_conductivity_over_relaxation_time_1e18_per_ohm_m_s": {"600 K": 0.0001, "900 K": 0.0087}, "undoped_conductivity_over_relaxation_time_by_axis_1e18_per_ohm_m_s": {"best conducting": {"600 K": 0.00013, "900 K": 0.011}, "second": {"600 K": 0.0001, "900 K": 0.0095}, "third": {"600 K": 7.5e-05, "900 K": 0.0053}}, "undoped_carriers_of_each_sign_per_cm3": {"600 K": 980000000000000.0, "900 K": 8.8e+16}, "fermi_level_below_the_valence_band_top_eV": {"300 K": [-0.11, -0.05, 0.03, 0.37], "600 K": [-0.26, -0.14, 0.0, 0.36], "900 K": [-0.42, -0.24, -0.04, 0.35]}, "conductivity_mass_in_electron_masses": {"300 K": [0.69, 0.69, 0.68, 0.79], "600 K": [0.69, 0.69, 0.69, 0.8], "900 K": [0.7, 0.7, 0.7, 0.81]}, "seebeck_mass_in_electron_masses": {"300 K": [1.6, 1.6, 1.4, 0.52], "600 K": [1.2, 1.1, 1.1, 0.62], "900 K": [0.96, 0.96, 0.91, 0.67]}, "highest_power_factor_over_relaxation_time_1e10_W_per_m_K2_s": {"300 K": 9.9, "600 K": 17, "900 K": 24}, "doping_at_that_power_factor_per_cm3": {"300 K": 8e+19, "600 K": 1e+20, "900 K": 2e+20}, "seebeck_coefficient_at_that_power_factor_microvolt_per_K": {"300 K": 174, "600 K": 175, "900 K": 176}, "gap_of_these_bands_eV": 1.2}, "structure": {"cell": {"a": 16.235, "b": 3.67, "c": 9.63, "beta": 107.04}, "sites": [["Si", "4i", 0.0665, 0, 0.0901], ["Si", "4i", 0.2629, 0, 0.7063], ["Si", "4i", 0.368, 0, 0.5853], ["As", "4i", 0.0383, 0, 0.322], ["As", "4i", 0.3342, 0, 0.3282], ["As", "4i", 0.3496, 0, 0.9524]], "relaxed_in": "r²SCAN+rVV10", "starting_structure": "a calculated one from the Open Quantum Materials Database"}, "ground_state": {"method": "r²SCAN+rVV10", "program": "dft", "energy_above_hull_meV_per_atom": 0, "magnetic_order": "none"}, "notes_on_the_results": {"notes": ["The undoped crystal's own electrons and holes change the coefficient by 10 μV/K or more up to 10¹⁸ per cm³ at 900 K, and the second set's often at heavier doping and lower temperature too. Those values hang on the gap, and on giving electrons and holes the same relaxation time. r²SCAN usually makes a gap too narrow. HSE06 gives these bands a gap of 1.52 eV.", "The bands have a gap of 1.20 eV, against a gap of 1.20 eV without spin–orbit coupling.", "Within 0.3 eV of their top, the valence bands have maxima at a point near k = (1, 0.06, 0) (2 valleys). Here k is in the reciprocal axes of the conventional cell. Valleys with a barrier of under 15 meV between them count as one. Where two bands cross, the interpolation can make the crossing look like a valley.", "The sums count the calculated bands' states within 1.2 eV of the band edges, with BoltzTraP2's limit on the Fermi function's argument (fd._FD_XMAX) set to 60. For the second set, our script finds the mean squared velocity at each energy in bins of 0.005 meV, on up to eight randomly shifted k-meshes.", "BoltzTraP2 interpolated the bands from 1,103 k-points that symmetry leaves distinct, and misses further points near the edges by about 1 meV. The crystal's lattice planes lie up to 9.2 Å apart, so each k-point near a band edge was put on a line of 12 across the zone, at right angles to those planes. As a check, the sums were repeated with lines of half as many, and with a Fourier series that is smoother from one line to the next, each time with other random shifts. That changes the given tables of Seebeck coefficients and conductivities by 5% or less, with a coefficient's size taken as at least 86 μV/K and at most 500.", "The undoped values hang on the gap, and the coefficient above all on the assumption that electrons and holes have the same relaxation time. At 900 K the two sets disagree even in its sign, so the bands alone don't settle it. At 600 and 900 K they hold only for a perfect crystal, since a real one's defects can outnumber so few carriers. At 300 K so few carriers cross the gap that they aren't given.", "The values without an axis are for grains of all orientations side by side. In so low a symmetry the axes are the conductivity's principal ones, which are found anew at each doping and temperature. It can conduct under 5% as well along the third as it does at best, so the coefficient there is of little use, and a few carriers of the other sign can set it."]}, "run_times": {"this_property": ["r²SCAN single point, 2 runs (12 atoms): 6 s (36 k-points) and 26 s (144 k-points) on 4 vCPUs (Intel Xeon).", "r²SCAN single point with band energies, 4 runs (12 atoms, 36 k-points): from 7 s (bands at 15 k-points) to 22 s (bands at 90 k-points) on 4 vCPUs, summing to 50 s.", "r²SCAN+SOC single point with band energies (12 atoms, 36 k-points, bands at 43 k-points): 48 s on 4 vCPUs (Intel Xeon 6975P-C).", "r²SCAN+SOC single point with band energies, 4 runs (12 atoms, 36 k-points): from 40 s to 2.2 min (both of those: bands at 198 k-points) on 16 vCPUs (Intel Xeon), summing to 6.5 min.", "r²SCAN+SOC single point with band energies (12 atoms, 36 k-points, bands at 261 k-points): 5 s on one H100 GPU.", "BoltzTraP2, band interpolation and Boltzmann transport, 3 runs (12 atoms, 10 bands): from 12 s (869 irreducible k-points) to 16 s (1,103 irreducible k-points) on 4 vCPUs (AMD EPYC), summing to 40 s.", "BoltzTraP2, band interpolation and search for valleys (12 atoms, 10 bands, 514 irreducible k-points): 3 s on 4 vCPUs (Intel Xeon).", "Together these used 1.9 vCPU-hours and 5 s of an H100."]}}